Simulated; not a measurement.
{"material": "amorphous Zr₂Al₂O₇", "defect": "B in place of Al", "method": "These results are calculated by density functional theory, in the hybrid HSE06 unless a key names another functional. The film is modelled by 6 periodic cells, with no surface, which were chosen from 8 for a low energy and a wide gap. First the learned potential PET-MAD-S 1.6 quenched them from the melt at about 60 K/ps, with springs to keep hot anions from pairing. r²SCAN then aged each by keeping whichever of over 100 local disturbances lowered it, and r²SCAN+rVV10 relaxed it to zero stress. Plain r²SCAN then relaxed its atoms once more. Each site is a random Al atom of a cell. The film only relaxes about the defect, and isn't melted or annealed with it, so an impurity that was there during growth may be bonded otherwise. Our plane-wave PAW DFT code relaxed each charge at fixed volume and spin, first in r²SCAN (500 eV) from distorted starts and from the neighbouring charges' structures, and then in HSE06 (450 eV) from the best of those, at Γ. Spin–orbit coupling and zero-point motion are left out. Charged cells have Kumagai and Oba's correction, and vertical levels that of Gake et al., both in our own code, with the film's dielectric constants from perturbation theory in r²SCAN, at Γ in one to three of its cells.", "known_error": "In our tests, mostly on vacancies, H and main-group guests in oxides and nitrides, a site's thermodynamic level in HSE06 moved by 0.05 eV in VASP at the same structures (root mean square), by 0.2 in a cell four times as large, and by 0.2 with 60% more starts, which moved a mean of six sites by 0.1. Most hardly moved, and a few by 1 eV or more. Those starts moved HSE06's vertical levels by 0.4 eV, and formation energies in both HSE06 and r²SCAN by 0.2, apart from two sites in Si₃N₄. Where we compared them, HSE06's gaps of such cells lay from about 1.5 eV under measured ones (SiO₂ and AlN) to about 1 over (Nb₂O₅), so whether a level near an edge is in a real film's gap isn't settled.", "check_against_measurements": "In HSE06, eleven vertical levels in amorphous oxides were 0.9 eV from measured absorption, photoemission and detrapping energies (root mean square), which misses our bar of 0.6, though an absorption also has the attraction that these leave out. The error in a change was 1.2 eV, against 2.1 for predicting none. HSE06's thermodynamic levels in two silicate glasses failed against redox potentials in melts: under 80% of pairs were in order, and changes were worse than predicting none. A melt compensates each charge and these cells don't, and the errors follow the defect's charge, by about 1 eV for each unit.", "definitions": "A level is the Fermi level at which two relaxed charges are equal in energy, whatever barrier lies between them. A vertical level keeps the atoms of its first charge, and has no attraction between electron and hole. Each method's edges are its own highest filled and lowest empty levels of the same cell with nothing added. They can be tail states, and they and the film's own traps can lie on the miscoordinated atoms that a fast quench leaves. U is the level at which a charge gains an electron less that at which it loses one. It is given only at sites where every carrier is on or beside the defect, and the spin on the B changes in both steps with no bond between anions made or broken, so its mean needn't be the difference of the mean levels. A carrier counts as spread if under about half of it lies in a sphere of 15 atoms' volume. So small a cell can't hold a shallow, hydrogen-like state. A state with no unpaired electron is spin-restricted. Each method has its own state of each charge, which is the lowest that it found, except that one with a spread carrier has to be 0.7 eV lower to count, and one with a carrier trapped elsewhere 0.5 eV. Charges that weren't tried can be lower, as the film itself can trap further carriers. A bond is any contact within 0.45 Å of the covalent radii's sum that no third atom bridges at over 80°. Formation energies have the Fermi level at the method's own valence edge, and exchange atoms with α-rhombohedral B and fcc Al. They leave out what the glass itself gained, where undoing the defect shows a gain. If the B held all the change, its formal valence would be the charge plus 3. An atom's spin or share is that in its Voronoi cell.", "charges_tried": ["+1", "0", "−1"], "site": "6 of 6", "place_angstrom": [8.94, 4.15, 6.28], "bonds_of_the_Al_that_was_there_in_r2scan": "O at 1.75, O at 1.77, O at 1.81, O at 1.81 Å", "the_host_cells_atoms_by_number_of_bonds_in_r2scan": {"Al": {"4": 12, "5": 7, "6": 1}, "O": {"2": 2, "3": 62, "4": 5, "5": 1}, "Zr": {"5": 2, "6": 11, "7": 6, "8": 1}}, "structure_before_relaxing_made_from_the_r2scan_host": {"lattice_angstrom": [[11.048, -0.117, -0.36], [-0.117, 11.041, 0.111], [-0.36, 0.111, 11.042]], "positions_angstrom": {"Al1": [9.02, 8.22, 4.74], "Al2": [2.65, 10.62, 2.35], "Al3": [5.67, 11.03, 6.75], "Al4": [3.94, 6.44, 6.28], "Al5": [9.62, 8.71, 8.34], "Al6": [8.91, 4.61, 0.63], "Al7": [7.13, 10.67, 3.68], "Al8": [0.46, 10.47, 6.82], "Al9": [2.37, 8.99, 0.42], "Al10": [9.7, 0.18, 9.19], "Al11": [9.42, 9.19, 0.56], "Al12": [5.94, 4.72, 7.82], "Al13": [8.61, 5.56, 3.72], "Al14": [2.95, 0.6, 6.79], "Al15": [5.96, 3.73, -0.02], "Al16": [3.17, 3.67, 6.39], "Al17": [4.29, 1.49, 4.34], "Al18": [1.43, 1.29, 10.84], "Al19": [6.25, 3.6, 3.49], "O20": [9.26, 1.82, 7.86], "O21": [4.35, 4.64, -0.03], "O22": [7.74, 8.59, 0.64], "O23": [0.22, 1.42, 3.34], "O24": [2.82, 5.28, 5.41], "O25": [0.23, 1.05, 9.61], "O26": [1.49, 5.88, 9.6], "O27": [1.78, 10.68, 0.77], "O28": [10.72, 8.59, 4.51], "O29": [8.55, 9.6, 3.78], "O30": [1.68, 7.55, 1.0], "O31": [3.62, 2.22, 7.44], "O32": [5.72, 3.59, 1.79], "O33": [7.41, 3.96, 7.15], "O34": [0.45, 3.9, 3.93], "O35": [10.13, 4.37, 7.55], "O36": [9.65, 5.37, 5.15], "O37": [1.59, 2.4, 1.07], "O38": [5.91, 9.32, 3.54], "O39": [2.02, 10.0, 6.14], "O40": [4.87, 10.57, 10.47], "O41": [3.09, 2.7, 4.82], "O42": [5.23, 8.0, 10.44], "O43": [5.68, 3.58, 9.15], "O44": [5.26, 7.21, 1.98], "O45": [4.41, 4.82, 7.06], "O46": [6.75, -0.06, 1.81], "O47": [1.39, 3.78, 6.79], "O48": [5.86, 2.08, 4.12], "O49": [8.96, 2.95, 1.48], "O50": [6.36, 1.15, 7.88], "O51": [6.65, 2.02, -0.24], "O52": [7.15, 5.06, 0.29], "O53": [8.7, 8.13, 6.46], "O54": [7.9, 3.97, 3.88], "O55": [1.0, 6.65, 3.8], "O56": [8.74, 3.92, 9.99], "O57": [5.43, 5.19, 3.74], "O58": [5.74, 6.82, 6.0], "O59": [4.36, 0.34, 5.65], "O60": [9.51, 10.76, 1.37], "O61": [3.49, 7.51, 7.73], "O62": [1.48, 9.86, 3.4], "O63": [1.16, 7.09, 6.46], "O64": [2.97, 2.02, 10.27], "O65": [9.52, 2.61, 5.52], "O66": [2.39, 8.85, 9.79], "O67": [6.97, 10.97, 5.52], "O68": [7.81, 7.06, 4.05], "O69": [10.34, 8.38, 1.8], "O70": [2.74, 4.47, 2.14], "O71": [0.64, 3.54, 9.71], "O72": [1.23, 1.02, 7.15], "O73": [7.97, 8.18, 8.98], "O74": [3.69, 7.66, 4.8], "O75": [0.21, 9.27, 8.04], "O76": [6.46, 6.23, 8.55], "O77": [0.48, 5.0, 0.7], "O78": [8.52, 1.05, 3.35], "O79": [5.72, 9.39, 7.47], "O80": [10.39, -0.08, 5.23], "O81": [10.4, 7.07, 8.55], "O82": [3.71, 9.41, 1.6], "O83": [3.69, 10.89, 8.27], "O84": [8.41, 0.96, 10.11], "O85": [9.07, 6.34, 10.84], "O86": [3.33, 1.05, 2.92], "O87": [9.8, 9.58, 10.03], "O88": [9.45, 5.4, 2.22], "O89": [9.04, 10.43, 7.76], "Zr90": [1.86, 2.72, 3.06], "Zr91": [5.63, 7.43, 3.99], "Zr92": [5.73, 9.27, 1.1], "Zr93": [1.75, 8.39, 4.85], "Zr94": [8.14, 1.14, 1.0], "Zr95": [4.26, 9.05, 9.01], "Zr96": [6.95, 7.81, 7.28], "Zr97": [9.71, 2.69, 3.41], "Zr98": [2.29, 4.18, 0.01], "Zr99": [0.23, 2.64, 8.04], "Zr100": [0.19, 6.7, 1.95], "Zr101": [4.57, 1.44, 9.24], "Zr102": [10.38, 5.26, 9.42], "Zr103": [4.54, 5.3, 1.92], "Zr104": [7.62, 2.53, 8.98], "Zr105": [0.82, 5.32, 5.46], "Zr106": [10.43, 10.3, 3.2], "Zr107": [8.82, 0.69, 6.12], "Zr108": [1.4, 7.54, 8.45], "Zr109": [7.1, 7.05, 10.41], "B110": [8.94, 4.15, 6.28]}}, "gap_in_hse06_ev": 5.43, "gap_in_r2scan_ev": 4.22, "levels": [{"charges": "+1/0", "above_valence_edge_in_hse06_ev": 0.94, "below_conduction_edge_in_hse06_ev": 4.5, "above_valence_edge_in_r2scan_ev": 0.14, "notes_on_hse06": ["Here a carrier lies mainly on the film's atoms beyond the defect's first neighbours at charge +1, in a trap that the film has anyway or that the defect made."]}, {"charges": "0/−1", "above_valence_edge_in_hse06_ev": 4.79, "below_conduction_edge_in_hse06_ev": 0.65, "above_valence_edge_in_r2scan_ev": 3.91, "notes_on_hse06": ["Here a carrier lies mainly on the film's atoms beyond the defect's first neighbours at charge −1, in a trap that the film has anyway or that the defect made."]}], "states_in_hse06": [{"charge": "+1", "unpaired_electrons": 1, "carriers": "some trapped elsewhere in the film", "lowest_of_the_charges_tried_at_fermi_levels": "below 0.94 eV", "formation_energy_in_r2scan_ev": 1.78, "correction_included_in_hse06_ev": 0.07, "bonds_of_the_added_B": "O at 1.37, O at 1.40, O at 1.43 Å", "atoms_with_most_spin": [{"atom": "O31", "spin": 0.88, "from_the_added_atom_angstrom": 5.5, "bonds": "Al at 1.94, Al at 1.94, Zr at 2.68 Å"}], "other_minima": [{"uncorrected_energy_over_this_in_hse06_ev": 0.23, "unpaired_electrons": 1}], "unpaired_electrons_tried_in_either_method": [1], "starts": {"HSE06": 3, "r²SCAN": 12}, "largest_force_ev_per_angstrom": 0.024, "relaxed_positions_of_atoms_that_moved_over_0.15_angstrom": {"Al1": [9.25, 8.03, 4.81], "Al7": [7.2, 10.52, 3.71], "Al8": [0.37, 10.36, 6.67], "Al13": [8.66, 5.76, 3.57], "Al14": [2.92, 0.45, 6.8], "Al16": [3.06, 3.8, 6.25], "Al17": [4.28, 1.63, 4.3], "O24": [2.74, 5.4, 5.47], "O28": [10.87, 8.95, 4.83], "O29": [8.66, 9.52, 3.9], "O31": [3.5, 2.23, 7.3], "O33": [7.51, 3.82, 7.2], "O34": [0.3, 3.99, 3.98], "O35": [9.87, 4.33, 7.3], "O36": [9.91, 6.27, 4.71], "O41": [3.04, 2.85, 4.7], "O48": [5.84, 2.27, 4.18], "O54": [7.97, 4.16, 3.75], "O55": [1.16, 6.78, 3.79], "O59": [4.32, 0.5, 5.64], "O64": [3.01, 1.79, 10.1], "O65": [9.13, 2.8, 5.64], "O70": [2.61, 4.59, 2.1], "O71": [0.63, 3.61, 9.56], "O80": [10.32, 0.22, 5.31], "O83": [3.91, 10.88, 8.17], "O85": [9.02, 6.29, 10.63], "O88": [9.45, 5.54, 2.04], "Zr97": [9.59, 2.74, 3.5], "Zr98": [2.19, 4.29, -0.05], "Zr101": [4.74, 1.21, 9.45], "Zr105": [0.72, 5.46, 5.46], "Zr106": [10.42, 10.42, 3.3], "Zr107": [8.66, 0.68, 6.24], "B110": [8.81, 3.69, 6.71]}}, {"charge": "0", "unpaired_electrons": 0, "lowest_of_the_charges_tried_at_fermi_levels": "above 0.94 eV and below 4.79 eV", "formation_energy_in_r2scan_ev": 1.92, "bonds_of_the_added_B": "O at 1.37, O at 1.40, O at 1.43 Å", "unpaired_electrons_tried_in_either_method": [0], "starts": {"HSE06": 2, "r²SCAN": 8}, "largest_force_ev_per_angstrom": 0.017, "relaxed_positions_of_atoms_that_moved_over_0.15_angstrom": {"Al1": [9.25, 8.02, 4.81], "Al7": [7.2, 10.5, 3.69], "Al8": [0.37, 10.37, 6.68], "Al13": [8.67, 5.75, 3.57], "O28": [10.87, 8.93, 4.83], "O29": [8.66, 9.49, 3.87], "O33": [7.5, 3.81, 7.22], "O34": [0.29, 3.99, 3.99], "O35": [9.86, 4.32, 7.32], "O36": [9.92, 6.27, 4.7], "O48": [5.82, 2.3, 4.23], "O54": [7.97, 4.16, 3.77], "O55": [1.19, 6.77, 3.8], "O65": [9.11, 2.78, 5.67], "O80": [10.26, 0.18, 5.32], "O83": [3.89, 10.89, 8.12], "O85": [9.01, 6.27, 10.62], "O88": [9.45, 5.54, 2.03], "Zr97": [9.58, 2.72, 3.53], "Zr104": [7.62, 2.43, 9.09], "Zr106": [10.42, 10.41, 3.32], "Zr107": [8.63, 0.67, 6.28], "B110": [8.81, 3.68, 6.74]}}, {"charge": "−1", "unpaired_electrons": 1, "carriers": "some trapped elsewhere in the film", "lowest_of_the_charges_tried_at_fermi_levels": "above 4.79 eV", "formation_energy_in_r2scan_ev": 5.83, "correction_included_in_hse06_ev": 0.13, "bonds_of_the_added_B": "O at 1.37, O at 1.40, O at 1.43 Å", "atoms_with_most_spin": [{"atom": "Zr98", "spin": 0.38, "from_the_added_atom_angstrom": 5.8, "bonds": "O at 2.09, O at 2.10, O at 2.10, O at 2.19, O at 2.23, O at 2.27 Å"}, {"atom": "Zr103", "spin": 0.31, "from_the_added_atom_angstrom": 6.8, "bonds": "O at 2.02, O at 2.04, O at 2.09, O at 2.10, O at 2.10 Å"}], "unpaired_electrons_tried_in_either_method": [1], "starts": {"HSE06": 2, "r²SCAN": 17}, "largest_force_ev_per_angstrom": 0.018, "relaxed_positions_of_atoms_that_moved_over_0.15_angstrom": {"Al1": [9.25, 8.02, 4.8], "Al7": [7.19, 10.5, 3.69], "Al8": [0.37, 10.39, 6.69], "Al13": [8.66, 5.75, 3.58], "Al19": [6.25, 3.79, 3.49], "O21": [4.34, 4.43, -0.09], "O28": [10.87, 8.93, 4.82], "O29": [8.65, 9.49, 3.87], "O30": [1.55, 7.69, 0.92], "O33": [7.52, 3.81, 7.2], "O34": [0.27, 3.98, 4.0], "O35": [9.88, 4.32, 7.31], "O36": [9.92, 6.27, 4.69], "O38": [5.92, 9.25, 3.41], "O48": [5.8, 2.34, 4.23], "O50": [6.51, 1.08, 7.78], "O54": [7.96, 4.16, 3.77], "O55": [1.2, 6.77, 3.78], "O57": [5.32, 5.28, 3.7], "O64": [2.99, 1.79, 10.22], "O65": [9.11, 2.78, 5.66], "O69": [10.31, 8.32, 1.94], "O71": [0.64, 3.63, 9.58], "O80": [10.25, 0.17, 5.33], "O83": [3.93, 10.89, 8.1], "O85": [9.03, 6.29, 10.63], "O88": [9.42, 5.55, 2.03], "Zr97": [9.57, 2.71, 3.52], "Zr103": [4.46, 5.33, 1.79], "Zr106": [10.41, 10.4, 3.31], "Zr107": [8.61, 0.67, 6.29], "B110": [8.82, 3.68, 6.72]}}]}